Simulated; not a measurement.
{"formula": "Rb3Sb2Br9", "space_group": "P-3m1", "property": "relaxed structure and ground state", "method": {"name": "PBE", "program": "VASP 6.6.1", "in_general": "The crystal is relaxed with density functional theory in VASP, a plane-wave PAW code, using PBE, a GGA functional, with spin. DFT starts from a learned potential's guess (PET-MAD or PET-OMat) where that lies near the starting structure, and from the starting structure too where the guess goes far. A few collinear magnetic orders are tried wherever a moment survives, and the relaxation keeps the starting symmetry unless such an order lowers it. All this is at 0 K, for perfectly ordered crystals, without zero-point energy, spin–orbit coupling, a Hubbard U or long-range dispersion forces. VASP gives the energies, forces and stresses, and our own optimiser moves the atoms and the cell, with the stress corrected for the finite cutoff."}, "structure": {"cell": {"a": 8.024, "c": 9.833}, "sites": [["Rb", "1a", 0, 0, 0], ["Rb", "2d", "1/3", "2/3", 0.3334], ["Sb", "2d", "1/3", "2/3", 0.8129], ["Br", "3e", 0.5, 0, 0], ["Br", "6i", 0.1713, 0.8287, 0.6633]], "relaxed_in": "PBE", "starting_structure": "a calculated one from the Materials Project", "before_relaxation": {"space_group": "P-3m1", "cell": {"a": 7.853, "c": 9.705}, "sites": [["Rb", "1a", 0, 0, 0], ["Rb", "2d", "1/3", "2/3", 0.3326], ["Sb", "2d", "1/3", "2/3", 0.8093], ["Br", "3e", 0.5, 0, 0], ["Br", "6i", 0.1687, 0.8313, 0.6597]]}}, "values": {"volume_Å3_per_atom": 39.16, "density_g_per_cm3": 3.69, "formation_energy_eV_per_atom": -1.154, "band_gap_eV": 1.93, "least_direct_gap_eV": 1.93, "magnetic_order": "none"}, "notes_on_the_results": {"notes": ["Relaxed Rb₃Sb₂Br₉: space group P-3m1, 14 atoms in the primitive cell, 39.16 Å³ per atom, 3.69 g/cm³", "Neighbours: Rb1 has 12 Br (6 at 4.01 and 6 at 4.08 Å) [RbBr₁₂ cuboctahedron]. Rb2 has 12 Br (3 at 3.95 and 9 at 4.01 Å) [RbBr₁₂ cuboctahedron]. Sb has 6 Br (3 at 2.69 and 3 at 2.96 Å) [SbBr₆ octahedron, angles 85 to 93°]. Br1 has 2 Sb at 2.96 Å (180° apart) and 4 Rb at 4.01 Å. Br2 has 1 Sb at 2.69 Å and 4 Rb (1 at 3.95, 2 at 4.01 and 1 at 4.08 Å).", "Formation energy: −1.154 eV per atom, from bcc Rb (space group Im-3m), rhombohedral Sb (space group R-3m) and solid Br₂ (space group Cmce).", "Magnetism: no moments survive from a start with parallel spins.", "Band gap (PBE): 1.93 eV, direct, at Γ."]}, "run_times": {"this_calculation": ["VASP, PBE single point (14 atoms, 18 k-points, spin-polarised, light settings): 72 s on 16 vCPUs (AMD EPYC).", "The learned potential PET-OMat, finite-difference Hessian to precondition DFT's relaxation, 2 runs (14 atoms): 10 to 11 s each on 4 vCPUs (AMD EPYC).", "VASP, PBE relaxation, 2 runs (14 atoms): 2.6 min (36 k-points, 3 steps) and 5.0 min (18 k-points, 7 steps) on 16 vCPUs (AMD EPYC).", "VASP, PBE single point with band energies (14 atoms, 18 k-points, bands at 69 k-points): 6.3 min on 16 vCPUs (AMD EPYC).", "Together these used 4.1 vCPU-hours."]}}